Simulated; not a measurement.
{"formula": "YbB6", "space_group": "Pm-3m", "property": "relaxed structure and formation energy", "method": {"name": "r²SCAN", "program": "dft", "known_error": "On alloys and other crystals with few anions or none in our tests, it missed measured formation enthalpies by 0.05 eV per atom and volumes by 1.5% on average."}, "notes": ["A learned potential took the relaxation's first steps, and DFT finished it. No distortion of lower symmetry was looked for, except any that an order of spins or orbitals brings, so the crystal may be unstable against one.", "The values with spin–orbit coupling rest on a further run, with no atom moved. All the others leave it out.", "The hull is built from a list of measured and predicted phases of these elements, in the same method. Most of those were relaxed by a learned potential and then loosely by DFT, which in a few left the potential's cell as it was.", "The formation energy is relative to fcc Yb and α-rhombohedral B.", "Our list of phases has no other structure of this formula, so none was compared.", "r²SCAN binds trivalent Yb too weakly, by about 0.6 eV for each Yb atom beyond its usual error, and divalent YbCl₂ by 0.4, in our tests against measurement. It also puts Yb's filled 4f levels too high, which narrows the gap of a compound of divalent Yb or closes it."], "caution": "Some of these results are doubtful; see the notes after them.", "structure": {"cell": {"a": 4.111}, "sites": [["Yb", "1a", 0, 0, 0], ["B", "6f", 0.2006, 0.5, 0.5]], "relaxed_in": "r²SCAN", "before_relaxation": {"source": "a calculated one from the Materials Project", "space_group": "Pm-3m", "cell": {"a": 4.128}, "sites": [["Yb", "1a", 0, 0, 0], ["B", "6f", 0.2014, 0.5, 0.5]]}}, "values": {"formation_energy_eV_per_atom": -0.491, "energy_above_hull_meV_per_atom": 0, "cohesive_energy_eV_per_atom": 6.09, "band_gap_eV": 0.0, "states_at_fermi_level_per_eV_per_atom": 0.25, "unenhanced_sommerfeld_coefficient_mJ_per_K2_per_mol_of_atoms": 0.58, "density_g_per_cm3": 5.69, "volume_Å3_per_atom": 9.92, "magnetic_order": "none", "formation_energy_with_spin_orbit_eV_per_atom": -0.487, "band_gap_with_spin_orbit_eV": 0.0, "states_at_fermi_level_with_spin_orbit_per_eV_per_atom": 0.5, "dimensions_of_bonding": 3, "is_polar": false, "nearest_neighbours_Å": {"B–B": 1.65, "Yb–B": 3.02}, "neighbours": {"Yb": "24 B at 3.02 Å", "B": "5 B (1 at 1.65 and 4 at 1.74 Å) and 4 Yb at 3.02 Å"}, "lowest_mixture_of_other_formulas": [{"formula": "YbB4", "space_group": "P4/mbm", "share_of_atoms": 0.536, "formation_energy_eV_per_atom": -0.585, "structure_is_from": "the Materials Project"}, {"formula": "YbB12", "space_group": "Fm-3m", "share_of_atoms": 0.464, "formation_energy_eV_per_atom": -0.231, "structure_is_from": "the Materials Project"}], "energy_above_that_mixture_meV_per_atom": -70}, "measured": ["The measured band gap is 0.32 eV, at about 30 K, by angle-resolved photoemission, on a single crystal, taken here to be of the form with space group Pm-3m (Kang et al., arXiv:1508.07212, 2015).", "A measured gap includes the effects of vibrations and of spin–orbit coupling, which usually narrow it, and an optical one is lower again by the exciton's binding. Where the gap is indirect, a value that isn't said to be direct or indirect may be the lowest direct gap.", "Measured: band gap 0.32 eV (cubic hexaboride (CsCl-type arrangement), single crystal, 30 K, ARPES with K-dosing and non-parabolic dispersion fits).", "Measured: density 5.556 g/cm³ (300 K, X-ray).", "Measured: density 5.55 g/cm³ (cubic, theoretical (X-ray) density).", "Measured: density 5.52 g/cm³ (nominal MB6, borothermal reduction, pycnometry)."], "notes_on_the_results": {"notes": ["The states at the Fermi level are averaged over about 0.1 eV. Its bands overlap so little that this average may be what gives it most of them, so they and the Sommerfeld coefficient are only rough.", "The relaxed crystal is itself among the listed phases, one from the Materials Project, and the Materials Project or the COD lists a sample in its space group.", "No moments survive from a start with parallel spins.", "It has no gap, as the valence and conduction bands overlap, by at least 0.04 eV.", "With spin–orbit coupling any gap is at most 0.04 eV."]}, "run_times": {"relaxation_and_ground_state": ["r²SCAN single point, 5 runs (7 atoms): from 3 s (500 k-points, light settings) to 8 s (128 k-points, spin-polarised) on 4 vCPUs (AMD EPYC), summing to 27 s.", "r²SCAN relaxation (7 atoms, 256 k-points, 5 steps): 9 s on 4 vCPUs (AMD EPYC).", "r²SCAN single point with band energies, 4 runs (7 atoms, 686 k-points): from 4 s (bands at 35 k-points) to 11 s (bands at 387 k-points) on 4 vCPUs (AMD EPYC), summing to 26 s.", "r²SCAN single point with density of states (7 atoms, 256 k-points, 2,048-point k-mesh for the density of states): 4 s on 4 vCPUs (AMD EPYC).", "r²SCAN+SOC single point with density of states (7 atoms, 256 k-points, 2,048-point k-mesh for the density of states): 9 s on 16 vCPUs (AMD EPYC).", "r²SCAN+SOC single point with band energies (7 atoms, 256 k-points, bands at 12 k-points): 9 s on 4 vCPUs (AMD EPYC).", "Together these used 7.4 vCPU-minutes."]}}